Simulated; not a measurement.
{"material": "amorphous As₂₈Sb₁₀Te₃₈Se₂₄", "nominal_atomic_percent": {"As": 28.0, "Sb": 10.0, "Se": 24.0, "Te": 38.0}, "how_its_cells_were_made": "A learned potential (a NEP) cooled 6 melts of about 100 atoms (starting temperature 1200 K) at 0.7 K/ps, under 0.3 GPa, and another, PET-MAD, annealed them. VASP, in r²SCAN+rVV10 without spin, then relaxed each glass's atoms and volume at 0 K. The melts were cooled under a load, which was chosen to bring six trial glasses near their measured densities. So fast a quench leaves more disorder than a real glass has, and the composition may really crystallise or unmix.", "cell": "Number 2 of 6. One cell's values scatter about the glass's.", "atoms_in_the_cell": {"As": 28, "Sb": 10, "Se": 24, "Te": 38}, "structure": {"method": "A learned potential's quench, last relaxed in r²SCAN+rVV10 by our DFT code.", "cubic_cell_side_angstrom": 14.789, "positions_angstrom": {"As": [[1.5, 2.69, 14.57], [14.48, 13.53, 12.01], [12.27, 1.95, 13.61], [4.73, 7.61, 7.33], [8.1, 9.76, 10.52], [5.43, 11.36, 2.24], [14.58, 3.84, 1.13], [1.74, 5.99, 8.09], [10.05, 2.89, 14.27], [0.87, 9.11, 11.05], [7.49, 13.51, 4.59], [11.34, 1.88, 2.72], [3.93, 11.67, 13.81], [11.39, 12.7, 5.12], [3.11, 6.19, 6.08], [1.38, 14.68, 9.16], [1.24, 5.78, 12.41], [3.76, 14.61, 8.48], [3.56, 6.96, 9.45], [9.52, 10.76, 3.16], [7.89, 14.4, 14.2], [2.21, 3.71, 8.9], [10.09, 5.27, 5.03], [13.46, 13.69, 6.09], [6.89, 11.94, 8.27], [3.14, 9.95, 4.97], [13.79, 9.71, 3.69], [11.2, 3.99, 1.37]], "Sb": [[12.67, 5.05, 4.31], [11.8, 8.7, 11.24], [12.68, 7.96, 7.03], [8.41, 6.64, 11.61], [9.63, 14.3, 8.07], [7.14, 3.82, 13.54], [5.26, 4.1, 6.29], [2.03, 12.41, 5.29], [3.12, 3.2, 3.37], [12.51, 2.03, 7.84]], "Se": [[5.22, 12.36, 4.4], [3.5, 9.85, 2.59], [6.68, 6.14, 7.17], [9.35, 9.53, 12.49], [2.02, 8.0, 12.9], [10.84, 5.66, 12.09], [13.19, 2.46, 4.21], [13.3, 5.38, 6.85], [4.57, 3.45, 8.73], [14.56, 11.61, 6.42], [6.97, 14.23, 7.6], [7.84, 6.35, 14.08], [14.22, 7.33, 10.4], [8.82, 1.31, 0.86], [7.54, 4.22, 10.95], [4.38, 13.12, 0.89], [2.57, 9.15, 9.3], [12.73, 14.22, 8.36], [10.77, 11.3, 7.02], [8.31, 12.15, 10.2], [2.54, 1.47, 1.54], [10.13, 14.73, 5.51], [8.44, 12.82, 2.44], [12.41, 11.07, 10.26]], "Te": [[6.98, 7.63, 4.16], [11.67, 5.14, 9.68], [8.12, 8.92, 1.96], [1.09, 8.33, 4.93], [14.21, 8.17, 1.61], [8.39, 10.58, 6.46], [10.95, 7.83, 4.79], [11.16, 0.35, 11.79], [7.75, 2.46, 5.95], [9.12, 5.01, 2.63], [4.8, 6.86, 2.68], [1.34, 12.32, 10.25], [5.61, 9.26, 11.47], [13.24, 11.18, 12.78], [7.5, 0.98, 12.02], [1.28, 13.68, 14.07], [4.66, 0.83, 12.09], [9.79, 2.27, 8.69], [13.51, 3.03, 10.28], [11.6, 8.27, 0.62], [2.97, 4.9, 14.3], [4.89, 12.86, 11.64], [14.77, 11.98, 2.77], [1.24, 2.5, 6.74], [4.75, 4.42, 12.16], [5.97, 9.89, 14.09], [3.57, 12.13, 7.7], [13.88, 5.43, 13.92], [0.63, 11.06, 0.23], [6.63, 1.09, 3.75], [1.4, 1.18, 11.44], [1.31, 5.28, 2.8], [10.06, 13.16, 13.31], [12.81, 0.54, 0.95], [11.1, 10.92, 1.0], [5.5, 4.18, 2.14], [3.47, 1.02, 6.11], [10.44, 8.01, 8.76]]}}, "density": {"method": "The volume that VASP's r²SCAN+rVV10 gave after the learned potential's quench.", "known_error": "It was about 4% under the measured density in 32 chalcogenide glasses and films.", "g_per_cm3": 5.16}, "thermal_conductivity": {"method": "Calculated by the harmonic theory of Allen and Feldman, in r²SCAN+rVV10 without spin, by our plane-wave PAW DFT code. That relaxed the cell's atoms again at its volume, to 0.003 eV/Å, and found its force constants by perturbation theory, at 300 eV and Γ. They were interpolated to 4×4×4 wavevectors. The long-ranged forces of the Born charges are left out in this cell, where the filled and empty levels at that k-point, which may be a defect's, lie within 0.5 eV, and the levels there are smeared by 0.05 eV. A mode's diffusivity sums its couplings to the others by the heat flux, and we gave that sum's delta function a Gaussian's standard deviation of 0.31 meV, which is four spacings of the lower half of the modes. The modes have Bose–Einstein statistics, and the structure is frozen at every temperature. Anharmonicity, the long free paths of sound waves, any electrons' heat and a film's interfaces are left out.", "known_error": "It usually reads low, and it failed its check on changes. For about 35 chalcogenide glasses and films at room temperature, it gave a median of about 0.75 of the measured value, and 0.6 to 1.15 for eight in ten. Most bulk selenides read about 0.7, as did Ge₂Sb₂Te₅, the best-measured film, while one laboratory's films and two Te-rich glasses mostly read high. It followed the changes among bulk Ge–Ga–Se glasses, but among like tellurides it did worse than assuming none. Other temperatures are unchecked, and many such glasses soften or crystallise below 600 K.", "at_300_k_w_per_m_k": 0.131, "along_x_y_and_z_at_300_k_w_per_m_k": [0.133, 0.136, 0.122], "by_temperature_w_per_m_k": {"100 K": 0.123, "150 K": 0.128, "200 K": 0.129, "250 K": 0.13, "300 K": 0.131, "400 K": 0.131, "500 K": 0.131, "600 K": 0.131}}, "run_times": ["r²SCAN+rVV10 relaxation, perturbation theory and Allen–Feldman sums in our DFT code (100 atoms): 3,024 s on 16 vCPUs (AMD EPYC)."]}